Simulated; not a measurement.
{"formula": "CsPb2TiCl8", "space_group": "P-1", "property": "orbital make-up of the electronic states", "method": {"name": "r²SCAN+U+rVV10 (U = 1.4 eV on Ti), with Löwdin's projections of the states", "program": "our DFT code", "known_error": "In our tests on eleven compounds of Cr to Ni, VASP's U, which acts on other orbitals than our DFT code's, gave the d states 1 to 9 points more of the valence edge, in one made the lowest empty state another band's, and moved the d states' centre up by up to 0.4 eV and the anion's p down by up to 0.6 in the five where those were compared, while another choice of orbitals often changes a share by 10 to 60% of itself."}, "notes": ["Our DFT code projects the states on free atoms' orbitals, made orthogonal by Löwdin's method, and our own script averages over energy, so counts and shares are approximate.", "A shell's centre is the mean energy of the middle 80% of its filled states, over all its element's atoms, and its marks are the means around their 10% and 90% points. Its count includes its share of the bonds, so a formally empty shell has one too.", "Energies are from the valence-band top, and states are counted down to −17 eV. A shell may have gaps between its marks, so its centre is a mean and needn't be a level. Weight in a distant band can pull a mark far out, and the centre too.", "The U lowers the filled states of the shell that it acts on and raises the empty ones, so these figures depend on its size.", "The shares of the highest filled and the lowest empty state are means over any states that are degenerate with them. Those within 0.3 eV can differ, since a flatter band nearby can outweigh that state.", "The rest of the states lies in shells that aren't named, such as most elements' outer s, or in no orbital, as between the atoms. Most metals' empty p shells aren't projected on, so their neighbours' counts and shares take in part of that weight.", "The empty d shell of Cs isn't projected on, so the other atoms' shares take in part of that weight.", "These states are calculated without spin–orbit coupling, which would split Cs 5p and Pb 6p.", "The remaining notes are on the crystal's structure and ground state.", "In our tests on five chlorides and bromides, the gap in r²SCAN with a U was up to 1.5 eV too narrow.", "r²SCAN+U+rVV10 can choose the wrong magnetic order, or give one to a crystal that really has none.", "A U can give moments to a compound with one d electron that really has none, as it does the metal SrVO₃, and VO₂, whose ions really pair."], "caution": "The crystal's structure or ground state is in some doubt; see the notes after the results.", "structure": {"cell": {"a": 6.734, "b": 6.578, "c": 8.247, "alpha": 72.29, "beta": 90.92, "gamma": 91.74}, "sites": [["Cs", "1a", 0, 0, 0], ["Pb", "2i", 0.4622, 0.4586, 0.2658], ["Ti", "1g", 0, 0.5, 0.5], ["Cl", "2i", 0.0389, 0.421, 0.2274], ["Cl", "2i", 0.2532, 0.7786, 0.4071], ["Cl", "2i", 0.2499, 0.2417, 0.6261], ["Cl", "2i", 0.4743, 0.7734, 0.9604]], "relaxed_in": "r²SCAN+U+rVV10 (U = 1.4 eV on Ti)", "starting_structure": "a calculated one from the Alexandria database"}, "values": {"filled_shells": {"Cs 5p": {"electrons_per_atom": 6.0, "centre_eV": -7.38, "lower_mark_eV": -7.5, "upper_mark_eV": -7.1}, "Pb 6s": {"electrons_per_atom": 2.0, "centre_eV": -7.08, "lower_mark_eV": -8.6, "upper_mark_eV": -1.8}, "Pb 6p": {"electrons_per_atom": 1.2, "centre_eV": null, "lower_mark_eV": null, "upper_mark_eV": -2.4}, "Ti 3d": {"electrons_per_atom": 2.4, "centre_eV": null, "lower_mark_eV": null, "upper_mark_eV": -0.1}, "Cl 3p": {"electrons_per_atom": 5.5, "centre_eV": -2.97, "lower_mark_eV": -4.3, "upper_mark_eV": -1.9}}, "shares_within_0.3_eV_of_the_valence_band_top_percent": {"Ti 3d": 75, "Cl 3p": 21, "Pb 6p": 2, "Pb 6s": 1, "the rest": 1}, "shares_within_0.3_eV_of_the_conduction_band_bottom_percent": {"Ti 3d": 85, "Cl 3p": 10, "Pb 6p": 3, "the rest": 2}, "shares_of_the_highest_filled_state_percent": {"Ti 3d": 70, "Cl 3p": 28, "Pb 6s": 1, "Pb 6p": 1, "the rest": 1}, "shares_of_the_lowest_empty_state_percent": {"Ti 3d": 83, "Pb 6p": 8, "Cl 3p": 6, "the rest": 3}, "other_spins_edge_below_the_valence_band_top_eV": 1.25, "other_spins_edge_above_the_conduction_band_bottom_eV": 0.54, "top_and_bottom_have_opposite_spins": false}, "ground_state": {"method": "r²SCAN+U+rVV10", "program": "our DFT code", "energy_above_hull_meV_per_atom": 40, "magnetic_order": "ferromagnetic", "kind_of_order_is_decided_in_this_method": false}, "notes_on_the_results": {"notes": ["Part of Pb 6p lies far down, among the s bands, which pull its lower mark down to −15.3 eV, and can pull its centre too, which comes out at −5.36 eV, so neither is given as a value.", "Part of Ti 3d lies far down, among the s bands, which pull its lower mark down to −7.5 eV, and can pull its centre too, which comes out at −2.56 eV, so neither is given as a value.", "The highest energy at which Cs 5p holds most of the states is −7.23 eV, and the next band begins 2.30 eV above that.", "The remaining notes are on the crystal's structure and ground state.", "The magnetic order is undecided, since the lowest states are too close to rank with confidence.", "The gap depends on the order: in r²SCAN+U+rVV10 and on the same k-points, another state, with opposed spins and no net moment, has a gap that is 0.06 eV wider.", "The electrons with a U may settle in several states, and this is the lowest that a search found in this cell."]}, "run_times": {"this_property": ["Our DFT code, r²SCAN+U+rVV10 single point with density of states (12 atoms, 4×4×4 k-mesh, 567-point k-mesh for the density of states, spin-polarised): 2.2 min on 16 vCPUs (Intel Xeon)."]}}